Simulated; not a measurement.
{"formula": "HfPdAs", "space_group": "I4/mmm", "property": "relaxed structure and formation energy", "method": {"name": "r²SCAN", "program": "dft", "known_error": "On compounds other than oxides and halides in our tests, it missed measured formation enthalpies by 0.06 eV per atom and volumes by 1.6% on average. Its competing phases and elements may have used any of our builds. Put on one zero, their energies agreed within 0.13 meV per atom in nine of ten, but about one magnetic run in fifty ended in another state."}, "notes": ["A learned potential took the relaxation's first steps, and DFT finished it. No distortion of lower symmetry was looked for, except any that an order of spins or orbitals brings, so the crystal may be unstable against one.", "The values with spin–orbit coupling rest on a further run, with no atom moved. All the others leave it out.", "The hull is built from a list of measured and predicted phases of these elements, in the same method. Most of those were relaxed by a learned potential and then loosely by DFT, which in a few left the potential's cell as it was.", "In our tests the cohesive energies of 22 transition metals missed by 0.4 eV per atom on average, and a compound carries its elements' errors in proportion.", "The states at the Fermi level are averaged over about 0.1 eV.", "The formation energy is relative to hcp Hf, fcc Pd (ferromagnetic in r²SCAN, unlike the real metal; the moments lower that metal by about 10 meV per Pd atom) and black As (not its usual form)."], "structure": {"cell": {"a": 3.866, "c": 13.723}, "sites": [["Hf", "4e", 0, 0, 0.1678], ["Pd", "4c", 0, 0.5, 0], ["As", "4e", 0, 0, 0.3617]], "relaxed_in": "r²SCAN", "before_relaxation": {"source": "a calculated one from the Alexandria database", "space_group": "I4/mmm", "cell": {"a": 3.893, "c": 13.773}, "sites": [["Hf", "4e", 0, 0, 0.1683], ["Pd", "4c", 0, 0.5, 0], ["As", "4e", 0, 0, 0.3625]]}}, "values": {"formation_energy_eV_per_atom": -0.834, "energy_above_hull_meV_per_atom": 107, "cohesive_energy_eV_per_atom": 5.28, "band_gap_eV": 0.0, "states_at_fermi_level_per_eV_per_atom": 0.36, "unenhanced_sommerfeld_coefficient_mJ_per_K2_per_mol_of_atoms": 0.84, "density_g_per_cm3": 11.65, "volume_Å3_per_atom": 17.09, "magnetic_order": "none", "formation_energy_with_spin_orbit_eV_per_atom": -0.829, "band_gap_with_spin_orbit_eV": 0.0, "states_at_fermi_level_with_spin_orbit_per_eV_per_atom": 0.35, "dimensions_of_bonding": 3, "is_polar": false, "nearest_neighbours_Å": {"Hf–As": 2.66, "Pd–As": 2.71}, "neighbours": {"Hf": "5 As (1 at 2.66 and 4 at 2.76 Å), 4 Pd at 3.01 Å and 4 Hf at 3.54 Å", "Pd": "4 As at 2.71 Å, 4 Pd at 2.73 Å and 4 Hf at 3.01 Å", "As": "5 Hf (1 at 2.66 and 4 at 2.76 Å) and 4 Pd at 2.71 Å"}, "lowest_mixture_of_other_formulas": [{"formula": "Hf3Pd4As4", "space_group": "Pm", "share_of_atoms": 0.524, "formation_energy_eV_per_atom": -0.847, "structure_is_from": "OQMD"}, {"formula": "HfAs", "space_group": "P6_3/mmc", "share_of_atoms": 0.286, "formation_energy_eV_per_atom": -1.151, "structure_is_from": "the Materials Project"}, {"formula": "HfPd3", "space_group": "P6_3/mmc", "share_of_atoms": 0.191, "formation_energy_eV_per_atom": -0.881, "structure_is_from": "the Materials Project"}], "energy_above_that_mixture_meV_per_atom": 107}, "notes_on_the_results": {"notes": ["Through its 5 As, Hf shares edges with 8 Hf and 4 Pd, and corners with 4 Hf (Hf–As–Hf 163°) and 12 Pd. Through its 4 As, Pd shares edges with 4 Hf and 6 Pd, and corners with 12 Hf.", "Another structure of this formula, one built by analogy with a form of HfNiAs, in space group Pnma, lies 11 meV per atom below the crystal. That structure has a formation energy of −0.844 eV per atom and 16.8 Å³ per atom, and is listed with 12 atoms in its primitive cell. On its own mesh of k-points, that structure's gap is zero in r²SCAN.", "No lower state came from starting with parallel spins."]}, "run_times": {"relaxation_and_ground_state": ["The learned potential PET-MAD, first guess at the structure, which DFT may not use (6 atoms): 9 s on 4 vCPUs (AMD EPYC).", "r²SCAN single point, 5 runs (6 atoms): from 11 s (400 k-points, light settings) to 20 s (972 k-points) on 4 vCPUs (Intel Xeon), summing to 80 s.", "r²SCAN relaxation (6 atoms, 400 k-points, 6 steps): 15 s on 4 vCPUs (Intel Xeon).", "r²SCAN single point with band energies (6 atoms, 400 k-points, bands at 184 k-points): 29 s on 4 vCPUs (Intel Xeon).", "r²SCAN single point with density of states (6 atoms, 243 k-points, 1,944-point k-mesh for the density of states): 24 s on 4 vCPUs (Intel Xeon).", "r²SCAN+SOC single point with density of states (6 atoms, 243 k-points, 1,944-point k-mesh for the density of states): 15 s on 16 vCPUs (Intel Xeon).", "Together these used 14 vCPU-minutes."]}}